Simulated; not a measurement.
{"formula": "CaAgScS3", "space_group": "P2_1/m", "property": "point defect", "of": {"defect": "Ca on Sc's site"}, "method": {"name": "r²SCAN supercell at one k-point, searched from several starting structures in PBEsol, corrected for its size, and set against HSE06's band edges", "program": "VASP 6.6.1, with our DFT code for the band edges and the permittivity, and pydefect 0.10.1 for the correction"}, "notes": ["Charges from +1 to −1 were calculated, in a supercell of 48 atoms whose images lie 10.0 Å apart. There, at one mean-value k-point, away from Γ, VASP relaxed ten defect structures with PBEsol, and then, with r²SCAN, the best at each charge that the defect held. A relaxation stops, often at its first step in the second functional, once it is predicted to gain under 4 meV more in the first or 8 meV in the second, and that gain is counted. One that runs out of steps may have up to 50 meV left. The size correction (after Kumagai and Oba) uses a static permittivity of 16 to 30 by axis.", "Only the nearest neighbours are listed, so longer bonds may be left out.", "The remaining notes are on the crystal's structure and ground state.", "r²SCAN puts Cu's and Ag's filled d levels too high, so such a compound's gap is typically 0.6 to 1.1 eV too narrow, and can close."], "caution": "Some of these results are doubtful; see the notes after them.", "values": {"host_band_gap_eV": 1.56, "stable_charges": [0, -1], "transition_levels": [{"charges": "0/-1", "above_valence_band_eV": 0.02, "below_conduction_band_eV": 1.54, "kind": "shallow acceptor"}], "formation_energy_with_fermi_level_at_valence_band_top_eV": {"0": 0.79, "-1": 0.81}, "formation_energy_with_fermi_level_in_mid_gap_eV": 0.03, "growth_for_these_energies": {"favours_the_defect": "most", "chemical_potentials_from_elements_at_0_K_eV": {"Ca": -4.89, "Sc": -5.47}, "in_equilibrium_with": ["the phases into which the crystal would decompose, in its place", "solid CaS from the Materials Project", "solid AgScS₂ from the Materials Project", "solid AgS₂ (structure by analogy)", "solid Ag₂S from the Materials Project"]}, "opposite_growth": {"chemical_potentials_from_elements_at_0_K_eV": {"Ca": -4.52, "Sc": -4.9}, "in_equilibrium_with": ["the phases into which the crystal would decompose, in its place", "elemental Ag", "solid CaS from the Materials Project", "solid AgScS₂ from the Materials Project", "solid CaSc₂S₄ from the Materials Project"], "adds_to_formation_energy_eV": 0.2}}, "structure": {"cell": {"a": 7.275, "b": 3.821, "c": 9.247, "beta": 106.5}, "sites": [["Ag", "2e", 0.112, 0.25, 0.0909], ["Ca", "2e", 0.26, 0.25, 0.7899], ["Sc", "2e", 0.6886, 0.25, 0.6536], ["S", "2e", 0.0659, 0.25, 0.3445], ["S", "2e", 0.567, 0.25, 0.3654], ["S", "2e", 0.6905, 0.25, 0.9583]], "relaxed_in": "r²SCAN", "starting_structure": "a calculated one from the Open Quantum Materials Database"}, "ground_state": {"method": "r²SCAN", "program": "our DFT code", "energy_above_hull_meV_per_atom": 80, "magnetic_order": "none"}, "notes_on_the_results": {"notes": ["Aligned by the mean electrostatic potential, HSE06's valence-band top lies 0.38 eV below r²SCAN's, and its conduction-band bottom 0.25 eV above r²SCAN's, whose gap is 0.93 eV with the supercell's settings. Unless it is said below, a deep level stays put while those edges move, so its depth changes by that edge's shift.", "The level (0/−1) is shallow: no deeper state of its hole was found by a search that began in PBEsol, and a hydrogen-like model with a calculated band mass of 0.56 free-electron masses binds it by roughly 0.017 eV.", "At a charge of −1, it has 6 S at 2.68 to 3.02 Å and 2 Ag at 3.09 Å, where Sc had 6 S at 2.56 to 2.81 Å and 2 Ag at 3.06 Å.", "These energies put the crystal 80 meV per atom above its competing phases of other formulas, so it is taken as level with them, which narrows the chemical potentials' range or fixes them.", "With the Fermi level at the valence-band top, the formation energy is 2.55 eV at a charge of +1. By these runs that charge is never stable, and in a larger cell the defect may not keep it.", "With the Fermi level less than 0.75 eV below the conduction-band bottom its energy is below zero, so it would form until it had pushed the Fermi level back. No growth is in equilibrium with so unstable a crystal. Its own atoms' chemical potentials are on average 0.08 eV higher than those that are used, and one element's may be many times that, which would shift the formation energies, but not the levels."], "on_the_method": {"known_error": "This sort of defect wasn't checked systematically, but donors' levels deeper than 0.1 eV were 0.4 eV from measured ones on average, and anion vacancies' 0.6 eV; formation energies were 0.5 eV off for Schottky and Frenkel pairs, nearly all in halides, and a like calculation of neutral oxygen vacancies was 0.8 eV off."}}, "run_times": {"this_property": ["Our DFT code, r²SCAN single point (12 atoms, 36 k-points): 8 s on 4 vCPUs (AMD EPYC).", "Our DFT code, HSE06 single point with band energies (12 atoms, 70 k-points, bands at 2 k-points): 2.1 min on 16 vCPUs (AMD EPYC).", "Our DFT code, r²SCAN single point with band energies (12 atoms, 80 k-points, bands at 4 k-points): 8 s on 4 vCPUs (AMD EPYC).", "Our DFT code, r²SCAN DFPT Γ-point phonons, permittivity and Born charges with their ground state (12 atoms, 96 k-points, further k-points of its own for the field's response): 1.7 min on 16 vCPUs (AMD EPYC).", "pydefect, finite-size charge corrections, 10 runs: 2 to 3 s each on 4 vCPUs (AMD EPYC), summing to 26 s.", "Its runs, timed or not, include those on the perfect crystal, and any on an element, but not those behind its hull of competing phases."]}}